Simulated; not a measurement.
{"formula": "ScRu3Ga4", "space_group": "Pmma", "property": "relaxed structure and formation energy", "method": {"name": "r²SCAN", "program": "dft", "known_error": "On alloys and other crystals with few anions or none in our tests, it missed measured formation enthalpies by 0.05 eV per atom and volumes by 1.5% on average. Its competing phases and elements may have used any of our builds. Put on one zero, their energies agreed within 0.13 meV per atom in nine of ten, but about one magnetic run in fifty ended in another state."}, "notes": ["The hull is built from a list of measured and predicted phases of these elements, in the same method. Most of those were relaxed by a learned potential and then loosely by DFT, which in a few left the potential's cell as it was.", "In our tests the cohesive energies of 22 transition metals missed by 0.4 eV per atom on average, and a compound carries its elements' errors in proportion.", "The states at the Fermi level are averaged over about 0.1 eV.", "A label such as Ru1 counts that element's sites, in the structure's order.", "The formation energy is relative to hcp Sc (ferromagnetic in r²SCAN, unlike the real metal; the moments lower that metal by about 40 meV per Sc atom), hcp Ru and α-Ga.", "Our list of phases has no other structure of this formula, so none was compared."], "structure": {"cell": {"a": 8.606, "b": 6.25, "c": 4.334}, "sites": [["Sc", "2a", 0, 0, 0], ["Ru", "2b", 0, 0.5, 0], ["Ru", "2e", 0.25, 0, 0.459], ["Ru", "2f", 0.25, 0.5, 0.504], ["Ga", "4h", 0, 0.275, 0.5], ["Ga", "4k", 0.25, 0.2765, 0.9982]], "relaxed_in": "r²SCAN", "before_relaxation": {"source": "a calculated one from the Alexandria database", "space_group": "Pmma", "cell": {"a": 8.698, "b": 6.279, "c": 4.387}, "sites": [["Sc", "2a", 0, 0, 0], ["Ru", "2b", 0, 0.5, 0], ["Ru", "2e", 0.25, 0, 0.4541], ["Ru", "2f", 0.25, 0.5, 0.5032], ["Ga", "4h", 0, 0.273, 0.5], ["Ga", "4k", 0.25, 0.2749, 0.9954]]}}, "values": {"formation_energy_eV_per_atom": -0.42, "energy_above_hull_meV_per_atom": 87, "cohesive_energy_eV_per_atom": 4.7, "band_gap_eV": 0.0, "states_at_fermi_level_per_eV_per_atom": 0.4, "unenhanced_sommerfeld_coefficient_mJ_per_K2_per_mol_of_atoms": 0.94, "density_g_per_cm3": 8.93, "volume_Å3_per_atom": 14.57, "magnetic_order": "none", "dimensions_of_bonding": 3, "is_polar": false, "nearest_neighbours_Å": {"Ru–Ga": 2.56, "Sc–Ga": 2.76}, "neighbours": {"Sc": "8 Ga (4 at 2.76 and 4 at 2.77 Å) and 6 Ru (2 at 2.93, 2 at 3.13 and 2 at 3.18 Å)", "Ru1": "8 Ga (4 at 2.57 and 4 at 2.58 Å), 4 Ru (2 at 3.04 and 2 at 3.07 Å) and 2 Sc at 3.13 Å", "Ru2": "8 Ga (2 at 2.64, 4 at 2.76 and 2 at 2.91 Å), 4 Sc (2 at 2.93 and 2 at 3.18 Å) and 2 Ru at 3.13 Å", "Ru3": "8 Ga (2 at 2.56, 4 at 2.57 and 2 at 2.60 Å) and 6 Ru (2 at 3.04, 2 at 3.07 and 2 at 3.13 Å)", "Ga1": "6 Ru (2 at 2.57, 2 at 2.58 and 2 at 2.76 Å), 2 Sc at 2.77 Å and 5 Ga (1 at 2.81, 2 at 3.05 and 2 at 3.06 Å)", "Ga2": "6 Ru at 2.56 to 2.91 Å, 2 Sc at 2.76 Å and 5 Ga (1 at 2.79, 2 at 3.05 and 2 at 3.06 Å)"}, "lowest_mixture_of_other_formulas": [{"formula": "RuGa2", "space_group": "Fddd", "share_of_atoms": 0.5, "formation_energy_eV_per_atom": -0.439, "structure_is_from": "the Materials Project"}, {"formula": "ScRuGa", "space_group": "P-62m", "share_of_atoms": 0.25, "formation_energy_eV_per_atom": -0.665, "structure_is_by_analogy": true}, {"formula": "ScRu3Ga2", "space_group": "P-3m1", "share_of_atoms": 0.25, "formation_energy_eV_per_atom": -0.488, "structure_is_by_analogy": true}], "energy_above_that_mixture_meV_per_atom": 87}, "notes_on_the_results": {"notes": ["DFT reaches this structure both by itself and after a learned potential has taken the relaxation's first steps. No distortion of lower symmetry was looked for, except any that an order of spins or orbitals brings, so the crystal may be unstable against one.", "No lower state came from starting with parallel or opposed spins."]}, "run_times": {"relaxation_and_ground_state": ["The learned potential PET-MAD, first guess at the structure, which DFT may not use (16 atoms): 10 s on 4 vCPUs (AMD EPYC).", "r²SCAN single point, 4 runs (16 atoms): from 11 s (144 k-points, light settings) to 44 s (54 k-points, spin-polarised) on 4 vCPUs (Intel Xeon), summing to 1.7 min.", "r²SCAN single point, 9 runs: from 8 s (16 atoms, 140 k-points, spin-polarised, light settings) to 44 s (32 atoms, 72 k-points, spin-polarised, light settings) on 16 vCPUs, summing to 3.1 min.", "r²SCAN relaxation, 3 runs (16 atoms): from 9 s (72 k-points, 5 steps) to 33 s (144 k-points, 7 steps) on 16 vCPUs (Intel Xeon), summing to 69 s.", "r²SCAN single point with band energies (16 atoms, 200 k-points, bands at 192 k-points): 20 s on 16 vCPUs (Intel Xeon).", "Together these used 81 vCPU-minutes."]}}